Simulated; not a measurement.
{"reaction": "Cu(hfac)2 + H2O → Cu(OH)(hfac) + Hhfac", "what": "Exchange of hfac in bis(hexafluoroacetylacetonato)copper with H2O, in the gas", "ligands": {"hfac": "hexafluoroacetylacetonato", "OH": "hydroxo"}, "about": "Each species is calculated as one uncharged molecule in vacuum, in its lowest form found, whatever its form in a real solid, liquid or vapour. Molecules are chosen to fill series, and some have never been made.", "series": ["Exchange of hfac in M(hfac)2 with H2O, in the gas", "Exchange of X in CuX2 with H2O, in the gas", "Exchange of hfac in Cu(hfac)2 with a co-reactant, in the gas"], "method": {"program": "The DFT code, in Gaussian basis sets, with all electrons and scalar relativity (X2C).", "structures": "Shapes, conformers and spins were searched with the learned potential OrbMol-v2. The lowest few of each spin were then relaxed in PBE0-D3(BJ), which also gave the harmonic vibrations. That used x2c-TZVPPall on C and H, and the energies' basis on other atoms.", "energies": "Single points on those structures, each with a search for lower electronic states, in x2c-TZVPPall (quadruple zeta from K on) with added diffuse functions, and with no counterpoise correction. Open shells are unrestricted, and so is a singlet where that lowers it. Each species has the spin that is lowest in ωB97M-V, which is the main method. ωB97M(2) is a double hybrid. Its second-order term can fail badly for a partly filled d shell, above all in the first row.", "thermal_terms": "An ideal gas at 1 bar, of rigid rotors with PBE0-D3(BJ)'s unscaled harmonic vibrations. The entropy of modes under about 100 cm⁻¹ is damped by Grimme's formula. Only one conformer counts, so entropies and free energies of floppy molecules are rough. All the methods share these terms, and the spin–orbit shift.", "charges_and_bond_orders": "Intrinsic charges and spin populations come from the DFT code's own form of intrinsic atomic orbitals, and bond orders are Wiberg–Mayer indices in similar orbitals.", "spin_orbit_coupling": "Only degenerate radicals' first-order lowering is counted, from their PBE0 orbitals, or for a free atom from the DFT code's built-in PBE atom."}, "check_against_measurements": "This reaction counts as unchecked, as the check had too few cases like it. On 30 measured exchange enthalpies (nearly all the mean, per ligand, of replacing all of a centre's halides, methyls or hydrides with HF or water), ωB97M-V is off by a mean of 5 kJ/mol (11%), and passes the marks that were set beforehand.", "check_of_the_search": "Of 139 random reactions that were searched again, with 2.5 times the effort and other random starts, 0 of 263 species and 2 of 32 saddles came out over 4 kJ/mol lower. The largest fall in a barrier was 41 kJ/mol (13%). The reaction enthalpies moved by a mean of 0.1 kJ/mol (0.04%). That leaves out 1 whose repeat hadn't ended.", "products_less_reactants": {"enthalpy_at_298_K_kJ_per_mol": {"ωB97M-V": 120.8, "PBE0-D3(BJ)": 117.3, "r²SCAN-D4": 119.1, "ωB97M(2)": 122.1}, "agreement": "The 4 values agree on its sign. They span 5 kJ/mol, or 4% of ωB97M-V's.", "its_parts_kJ_per_mol": {"ωB97M-V electronic energy": 121.1, "spin–orbit shift": 0.0, "PBE0-D3(BJ) zero-point energy": 4.8, "heating to 298 K": -5.1}, "PBE0-D3(BJ)_entropy_at_298_K_J_per_mol_K": 66, "ωB97M-V_Gibbs_energy_at_1_bar_kJ_per_mol": {"298 K": 101, "500 K": 86, "700 K": 71}, "D3(BJ)_dispersion's_part_of_PBE0's_value_kJ_per_mol": 7.9}, "barrier": {"path": "One step, in the reactant's spin, in which one molecule of the co-reactant binds to the centre, and passes a hydrogen to the leaving ligand's donor atom. No other mechanism was searched, and one may be faster. Any complex of the two reactants isn't calculated here. Where a Lewis acid meets a base such as NH3 or H2O, the barrier from their complex can be higher by 100 kJ/mol or more.", "no_result": "In 32 tries the learned potential OrbMol-v2 found no saddle point that joins these reactants and products. That doesn't show that there is none."}, "species": [{"species": "Cu(hfac)2", "name": "bis(hexafluoroacetylacetonato)copper", "formula": "C10H2CuF12O4", "spin": "doublet", "⟨S²⟩_in_ωB97M-V": 0.752, "starts_relaxed": {"by the learned potential": 32, "by DFT, until clearly higher": 3}, "in_PBE0-D3(BJ)": {"bonds_to_the_centre": [{"ligand": "hfac", "count": 2, "binds": "by 2 of its 2 possible donor atoms", "distances_Å": {"Cu–O": [1.911, 1.911]}, "sum_of_those_bonds'_orders": 0.57, "ligand's_intrinsic_charge_e": -0.65}], "angles_degrees": {"O–Cu–O": [88, 92, 180]}, "centre's_charge_e": {"intrinsic": 1.3, "Bader": 1.28}, "centre's_intrinsic_spin_population": 0.69, "dipole_moment_D": 0.0, "highest_filled_level_eV": -8.12, "orbital_gap_eV": 4.75, "zero_point_energy_kJ_per_mol": 356.3, "entropy_at_298_K_J_per_mol_K": 715, "strongest_harmonic_infrared_bands_[cm⁻¹,km/mol]": [[1210, 984], [1241, 1064], [1278, 992], [1544, 457], [1695, 914]], "atoms_Å": "Cu 0.000 0.000 0.000; F -4.083 0.691 1.952; C -4.118 0.530 0.632; F -5.036 1.362 0.139; F -4.506 -0.715 0.370; C -2.723 0.782 0.035; O -1.848 0.007 0.487; C -2.563 1.794 -0.903; C -1.314 2.043 -1.458; C -1.168 3.169 -2.495; F -0.293 4.074 -2.063; F -0.723 2.670 -3.646; F -2.323 3.790 -2.732; O -0.235 1.451 -1.221; H -3.410 2.387 -1.202; F 0.293 -4.092 2.025; C 1.162 -3.189 2.472; F 2.317 -3.809 2.710; F 0.708 -2.704 3.625; C 1.311 -2.052 1.448; O 0.232 -1.460 1.210; C 2.563 -1.794 0.903; C 2.726 -0.773 -0.025; C 4.124 -0.511 -0.609; F 5.040 -1.346 -0.119; F 4.507 0.732 -0.328; F 4.098 -0.655 -1.931; O 1.851 0.003 -0.475; H 3.410 -2.388 1.201"}}, {"species": "H2O", "name": "water", "formula": "H2O", "smiles": "O", "spin": "singlet"}, {"species": "Cu(OH)(hfac)", "name": "(hexafluoroacetylacetonato)(hydroxo)copper", "formula": "C5H2CuF6O3", "spin": "doublet", "⟨S²⟩_in_ωB97M-V": 0.755, "starts_relaxed": {"by the learned potential": 32, "by DFT, until clearly higher": 3}, "in_PBE0-D3(BJ)": {"bonds_to_the_centre": [{"ligand": "OH", "count": 1, "distances_Å": {"Cu–O": 1.754}, "bond_order": 0.68, "relaxed_force_constant_N_per_m": 358, "ligand's_intrinsic_charge_e": -0.58}, {"ligand": "hfac", "count": 1, "binds": "by 2 of its 2 possible donor atoms", "distances_Å": {"Cu–O": [1.892, 1.893]}, "sum_of_those_bonds'_orders": 0.56, "ligand's_intrinsic_charge_e": -0.66}], "angles_degrees": {"O–Cu–O": [94, 133]}, "centre's_charge_e": {"intrinsic": 1.24, "Bader": 1.18}, "centre's_intrinsic_spin_population": 0.65, "dipole_moment_D": 1.56, "highest_filled_level_eV": -8.31, "orbital_gap_eV": 4.61, "zero_point_energy_kJ_per_mol": 212.8, "entropy_at_298_K_J_per_mol_K": 522, "strongest_harmonic_infrared_bands_[cm⁻¹,km/mol]": [[1208, 506], [1244, 500], [1278, 500], [1526, 312], [1699, 386]], "atoms_Å": "Cu 0.000 0.000 0.000; O -0.862 1.280 -0.834; H -1.717 1.074 -1.215; F 0.915 -0.522 4.436; C 0.628 -1.647 3.787; F 1.422 -2.610 4.254; F -0.631 -1.981 4.059; C 0.797 -1.437 2.273; O 0.057 -0.535 1.815; C 1.707 -2.225 1.579; C 1.886 -2.065 0.210; C 2.902 -2.959 -0.520; F 2.285 -3.667 -1.464; F 3.511 -3.810 0.304; F 3.833 -2.207 -1.101; O 1.306 -1.254 -0.550; H 2.280 -2.968 2.108"}}, {"species": "Hhfac", "name": "hexafluoroacetylacetone (enol)", "formula": "C5H2F6O2", "smiles": "O=C(/C=C(\\O)C(F)(F)F)C(F)(F)F", "spin": "singlet"}], "run_times": ["search over shapes, conformers and spins, with the learned potential OrbMol-v2, 4 runs (3 to 29 atoms): 13 to 152 s each on 4 vCPUs (AMD EPYC, Intel Xeon).", "PBE0-D3(BJ) relaxations and vibrations, in the DFT code (29 atoms): 4,206 s on 16 vCPUs (AMD EPYC).", "single points in four functionals, with PBE0's charges and bond orders, in the DFT code (29 atoms): 487 s on 16 vCPUs (AMD EPYC).", "PBE0-D3(BJ) relaxations and vibrations, in the DFT code (3 atoms): 7 s on 4 vCPUs (AMD EPYC).", "single points in four functionals, with PBE0's charges and bond orders, in the DFT code (3 atoms): 13 s on 4 vCPUs (AMD EPYC).", "PBE0-D3(BJ) relaxations and vibrations, in the DFT code, 2 runs (15 to 17 atoms): 81 to 2,777 s each on 8 vCPUs (AMD EPYC).", "single points in four functionals, with PBE0's charges and bond orders, in the DFT code, 2 runs (15 to 17 atoms): 58 to 495 s each on 8 vCPUs (AMD EPYC).", "search for the saddle point, with the learned potential OrbMol-v2 (32 atoms): 904 s on 4 vCPUs (AMD EPYC)."]}